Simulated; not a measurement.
{"formula": "Ca2PdSi2", "space_group": "C2/m", "property": "Bader charges", "method": {"name": "r²SCAN, with Bader's analysis of the density", "program": "our DFT code", "known_error": "In our tests on over 100 crystals, our DFT code's and VASP's mean charges of an element differed by 0.01 e in the median, and by about 0.3 e at most, in perchlorates, where our DFT code's match a calculation with all the electrons."}, "notes": ["Sites are numbered by element in the order of the structure's list, and are given only where an element's atoms differ by 0.05 e or more.", "A Bader charge is not an oxidation state: in a salt it's usually smaller, and in an alloy it also counts how the atoms share the space.", "Our own script averages the atoms' charges, and gives any maximum of the density on a bond between two like atoms of a non-metal or metalloid to those atoms.", "Electrons between the atoms, as in an electride, count as an atom's unless the density has a maximum there."], "values": {"mean_charges_e": {"Ca": 1.36, "Pd": -1.01, "Si": -0.85}, "charges_of_unlike_sites_e": {"Si1": -0.4, "Si2": -1.31}, "mean_basin_volumes_Å3": {"Ca": 14.0, "Pd": 23.9, "Si": 26.1}}, "structure": {"cell": {"a": 10.505, "b": 4.359, "c": 10.406, "beta": 119}, "sites": [["Ca", "4i", 0.0044, 0, 0.3224], ["Ca", "4i", 0.1918, 0, 0.1113], ["Pd", "4i", 0.2702, 0, 0.6368], ["Si", "4i", 0.3662, 0, 0.4465], ["Si", "4i", 0.4922, 0, 0.1115]], "relaxed_in": "r²SCAN", "starting_structure": "a calculated one from the Open Quantum Materials Database"}, "ground_state": {"method": "r²SCAN", "program": "our DFT code", "energy_above_hull_meV_per_atom": 25, "magnetic_order": "none"}, "run_times": {"this_property": ["Our DFT code, r²SCAN single point with Bader charges (10 atoms, 480 k-points): 12 s on 16 vCPUs (AMD EPYC)."]}}